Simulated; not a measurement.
{"formula": "BaZn2F7", "space_group": "P2_1/c", "property": "relaxed structure and formation energy", "method": {"name": "r²SCAN", "program": "dft", "known_error": "On oxides and halides in our tests, it missed measured formation enthalpies by 0.07 eV per atom and volumes by 1% on average. Its competing phases and elements may have used any of our builds. Put on one zero, their energies agreed within 0.13 meV per atom in nine of ten, but about one magnetic run in fifty ended in another state."}, "notes": ["A learned potential took the relaxation's first steps, and DFT finished it. No distortion of lower symmetry was looked for, except any that an order of spins or orbitals brings, so the crystal may be unstable against one.", "The hull is built from a list of measured and predicted phases of these elements, in the same method. Most of those were relaxed by a learned potential and then loosely by DFT, which in a few left the potential's cell as it was.", "The states at the Fermi level are averaged over about 0.1 eV.", "A label such as Zn1 counts that element's sites, in the structure's order.", "The formation energy is relative to bcc Ba, hcp Zn and F₂ molecules.", "Our list of phases has no other structure of this formula, so none was compared.", "Without a U, r²SCAN can turn an insulating oxide or halide with moments into a metal.", "r²SCAN can give a metal moments that are too large, or that the real one lacks, and can choose the wrong order."], "values": {"formation_energy_eV_per_atom": -2.846, "energy_above_hull_meV_per_atom": 0, "cohesive_energy_eV_per_atom": 3.96, "band_gap_eV": 0.0, "states_at_fermi_level_per_eV_per_atom": 0.43, "unenhanced_sommerfeld_coefficient_mJ_per_K2_per_mol_of_atoms": 1.02, "density_g_per_cm3": 5.07, "volume_Å3_per_atom": 13.12, "magnetic_order": "ferromagnetic", "kind_of_order_is_decided_in_this_method": true, "net_moment_μB_per_formula_unit": 1.0, "dimensions_of_bonding": 3, "is_polar": false, "nearest_neighbours_Å": {"Zn–F": 1.89, "Ba–F": 2.61}, "neighbours": {"Ba": "12 F at 2.61 to 3.12 Å [distorted BaF₁₂ anticuboctahedron; 1 more F at 3.59 Å]", "Zn1 and Zn2": "6 F at 1.89 to 2.05 Å [ZnF₆ octahedron, angles 79 to 99°]", "F1 and F2": "2 Zn at 1.95 to 2.05 Å (130 to 133° apart) and 2 Ba at 2.91 to 3.07 Å", "F3": "2 Zn at 1.99 and 2.01 Å (101° apart) and 1 Ba at 2.72 Å", "F4": "1 Zn at 1.93 Å and 3 Ba (1 at 2.82, 1 at 2.87 and 1 at 2.89 Å)", "F5 and F7": "2 Zn at 1.91 to 2.04 Å (130 to 132° apart) and 1 Ba at 2.81 to 3.12 Å", "F6": "1 Zn at 1.89 Å and 2 Ba at 2.61 and 2.65 Å"}, "shortest_distances_of_other_pairs_Å": {"Zn–Zn": 3.09, "Ba–Zn": 3.62}, "lowest_mixture_of_other_formulas": [{"formula": "Ba2Zn7F18", "space_group": "P-1", "share_of_atoms": 0.54, "formation_energy_eV_per_atom": -2.968, "structure_is_from": "the Materials Project"}, {"formula": "Ba2Zn2F9", "space_group": "Pnma", "share_of_atoms": 0.39, "formation_energy_eV_per_atom": -3.174, "structure_is_by_analogy": true}, {"formula": "F2", "space_group": "C2/c", "share_of_atoms": 0.07, "formation_energy_eV_per_atom": -0.048, "structure_is_from": "the Materials Project"}], "energy_above_that_mixture_meV_per_atom": -2}, "structure": {"cell": {"a": 5.371, "b": 10.964, "c": 8.955, "beta": 95.44}, "sites": [["Ba", "4e", 0.2256, 0.1669, 0.0402], ["Zn", "4e", 0.176, 0.5681, 0.1188], ["Zn", "4e", 0.3079, 0.6192, 0.7398], ["F", "4e", 0.0101, 0.5168, 0.7253], ["F", "4e", 0.0942, 0.7268, 0.2073], ["F", "4e", 0.1497, 0.0891, 0.504], ["F", "4e", 0.2829, 0.5885, 0.5261], ["F", "4e", 0.3274, 0.6509, 0.9511], ["F", "4e", 0.3973, 0.2103, 0.7777], ["F", "4e", 0.4855, 0.5367, 0.2351]], "relaxed_in": "r²SCAN", "before_relaxation": {"source": "a guess, made by putting other elements into another crystal's structure, and relaxing or resizing it with learned potentials", "space_group": "P2_1/c", "cell": {"a": 5.393, "b": 10.901, "c": 9.037, "beta": 95.18}, "sites": [["Ba", "4e", 0.231, 0.1646, 0.0343], ["Zn", "4e", 0.1736, 0.5667, 0.1187], ["Zn", "4e", 0.3092, 0.6211, 0.7434], ["F", "4e", 0.0152, 0.5152, 0.7299], ["F", "4e", 0.0985, 0.7275, 0.2121], ["F", "4e", 0.1476, 0.0909, 0.5043], ["F", "4e", 0.28, 0.5897, 0.5305], ["F", "4e", 0.3299, 0.6479, 0.9556], ["F", "4e", 0.4004, 0.2168, 0.7742], ["F", "4e", 0.4791, 0.5299, 0.2383]]}}, "notes_on_the_results": {"notes": ["Through its 12 F, Ba shares faces with 1 Ba and 2 Zn, edges with 3 Ba and 4 Zn, and corners with 2 Ba and 5 Zn. Through its 6 F, Zn1 shares edges with 2 Ba and 1 Zn, and corners with 4 Ba and 4 Zn (Zn–F–Zn 130 to 133°). Through its 6 F, Zn2 shares faces with 2 Ba, edges with 2 Ba, and corners with 1 Ba and 4 Zn (Zn–F–Zn 130 to 133°).", "The relaxed crystal is itself among the listed phases, one built by analogy with a form of BaZnGaF₇.", "Its Fermi level lies about 0.3 eV below a gap of about 6.0 eV, with 4 holes between them for every 40 atoms."]}, "run_times": {"relaxation_and_ground_state": ["The learned potential PET-MAD, first guess at the structure, which DFT may not use (40 atoms): 13 s on 4 vCPUs (AMD EPYC).", "r²SCAN single point, 20 runs: from 10 s (40 atoms, 40 k-points, light settings) to 3.7 min (80 atoms, 90 k-points, spin-polarised) on 16 vCPUs (AMD EPYC), summing to 18 min.", "r²SCAN relaxation (40 atoms, 84 k-points, spin-polarised, 6 steps): 70 s on 16 vCPUs (AMD EPYC).", "r²SCAN single point with band energies, 2 runs (40 atoms, 180 k-points, spin-polarised): 1.8 min (bands at 23 k-points) and 3.0 min (bands at 156 k-points) on 16 vCPUs.", "Together these used 6.3 vCPU-hours."]}}